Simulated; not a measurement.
{"formula": "Tl2BaCaCl6", "space_group": "P2_1/c", "property": "relaxed structure and formation energy", "method": {"name": "r²SCAN+rVV10", "program": "our DFT code"}, "notes": ["A learned potential took the relaxation's first steps, and DFT finished it. No distortion of lower symmetry was looked for, except any that an order of spins or orbitals brings, so the crystal may be unstable against one.", "The values with spin–orbit coupling rest on a further run, with no atom moved. All the others leave it out. In our tests on six compounds, our DFT code and VASP differed by 0.01 eV per atom on average in the coupling's effect on the formation energy.", "The hull is built from a list of measured and predicted phases of these elements, in the same method. Most of those were relaxed by a learned potential and then loosely by DFT, which in a few left the potential's cell as it was.", "Without spin–orbit coupling, which lowers free atoms of Tl, Pb, Bi and Po, the cohesive energy is too high.", "A label such as Cl1 counts that element's sites, in the structure's order.", "Our list of phases has no other structure of this formula, so none was compared.", "Without spin–orbit coupling, the gap in r²SCAN+rVV10 of a halide of Tl or Pb is typically about 10% too narrow.", "With spin–orbit coupling a gap in r²SCAN+rVV10 is usually too narrow, so it needn't be nearer the real one than the gap without."], "values": {"formation_energy_eV_per_atom": -2.189, "energy_above_hull_meV_per_atom": 58, "cohesive_energy_eV_per_atom": 3.89, "band_gap_eV": 4.56, "gap_is_direct": true, "least_direct_gap_eV": 4.56, "density_g_per_cm3": 4.26, "volume_Å3_per_atom": 31.12, "magnetic_order": "none", "formation_energy_with_spin_orbit_eV_per_atom": -2.153, "band_gap_with_spin_orbit_eV": 4.22, "least_direct_gap_with_spin_orbit_eV": 4.22, "dimensions_of_bonding": 3, "is_polar": false, "nearest_neighbours_Å": {"Ca–Cl": 2.72, "Ba–Cl": 3.03, "Tl–Cl": 3.06}, "neighbours": {"Tl": "7 Cl at 3.06 to 3.57 Å [1 more Cl at 3.86 Å]", "Ba": "6 Cl (4 at 3.03 and 2 at 3.04 Å) [BaCl₆ octahedron, angles 85 to 95°]", "Ca": "6 Cl (4 at 2.72 and 2 at 2.74 Å) [CaCl₆ octahedron]", "Cl1": "1 Ca at 2.72 Å, 1 Ba at 3.03 Å and 3 Tl (1 at 3.11 and 2 at 3.57 Å)", "Cl2": "1 Ca at 2.74 Å, 1 Ba at 3.04 Å and 2 Tl at 3.19 and 3.44 Å", "Cl3": "1 Ca at 2.72 Å, 1 Ba at 3.03 Å and 2 Tl at 3.06 and 3.21 Å"}, "lowest_mixture_of_other_formulas": [{"formula": "TlCaCl3", "space_group": "Cmcm", "share_of_atoms": 0.5, "formation_energy_eV_per_atom": -2.191, "structure_is_from": "the Materials Project"}, {"formula": "BaCl2", "space_group": "Pnma", "share_of_atoms": 0.3, "formation_energy_eV_per_atom": -3.03, "structure_is_from": "the Materials Project"}, {"formula": "TlCl", "space_group": "Pm-3m", "share_of_atoms": 0.2, "formation_energy_eV_per_atom": -1.214, "structure_is_from": "the Materials Project"}], "energy_above_that_mixture_meV_per_atom": 58}, "structure": {"cell": {"a": 7.187, "b": 8.075, "c": 12.766, "beta": 122.84}, "sites": [["Tl", "4e", 0.2121, 0.0833, 0.745], ["Ba", "2a", 0, 0, 0], ["Ca", "2d", 0.5, 0, 0.5], ["Cl", "4e", 0.1314, 0.168, 0.4484], ["Cl", "4e", 0.2786, 0.7043, 0.4341], ["Cl", "4e", 0.3964, 0.0482, 0.2634]], "relaxed_in": "r²SCAN+rVV10", "before_relaxation": {"source": "a calculated one from the Alexandria database", "space_group": "P2_1/c", "cell": {"a": 7.568, "b": 8.059, "c": 13.326, "beta": 124.5}, "sites": [["Tl", "4e", 0.2231, 0.0678, 0.7462], ["Ba", "2a", 0, 0, 0], ["Ca", "2d", 0.5, 0, 0.5], ["Cl", "4e", 0.1456, 0.18, 0.4429], ["Cl", "4e", 0.2592, 0.7106, 0.433], ["Cl", "4e", 0.3892, 0.0473, 0.2652]]}}, "notes_on_the_results": {"notes": ["Through its 7 Cl, Tl shares a face with 1 Ba, edges with 3 Tl, 1 Ba and 3 Ca, and corners with 4 Tl, 2 Ba and 1 Ca. Through its 6 Cl, Ba shares faces with 2 Tl, edges with 2 Tl, and corners with 4 Tl and 6 Ca. Through its 6 Cl, Ca shares edges with 6 Tl, and corners with 2 Tl and 6 Ba.", "The formation energy is relative to hcp Tl, bcc Ba, fcc Ca and Cl₂ molecules.", "No moments survive from a start with parallel spins.", "The band gap is direct, at Γ."], "on_the_method": {"known_error": "On compounds with a large volume per atom in our tests, it missed measured formation enthalpies by 0.06 eV per atom and volumes by 1.7% on average. Its competing phases and elements may have used any of our builds. Put on one zero, their energies agreed within 0.13 meV per atom in nine of ten, but about one magnetic run in fifty ended in another state."}}, "run_times": {"relaxation_and_ground_state": ["The learned potential PET-MAD, first guess at the structure, which DFT may not use (20 atoms): 15 s on 4 vCPUs (Intel Xeon).", "Our DFT code, r²SCAN+rVV10 single point (20 atoms, 18 k-points, spin-polarised): 18 s on 16 vCPUs (Intel Xeon).", "Our DFT code, r²SCAN+rVV10 single point (20 atoms, 12 k-points): 12 s on 4 vCPUs (Intel Xeon).", "Our DFT code, r²SCAN+rVV10 relaxation, 2 runs (20 atoms): 13 s (18 k-points, 7 steps) and 21 s (72 k-points, 2 steps) on 16 vCPUs (Intel Xeon).", "Our DFT code, r²SCAN+rVV10 single point with band energies, 2 runs (20 atoms, 24 k-points): 11 s (bands at 11 k-points) and 43 s (bands at 68 k-points) on 16 vCPUs (Intel Xeon).", "Our DFT code, r²SCAN+rVV10+SOC single point with band energies, 2 runs (20 atoms, 12 k-points): 20 s (bands at 12 k-points) and 58 s (with a search for the band edges over many further k-points) on 16 vCPUs (Intel Xeon).", "Together these used 51 vCPU-minutes."]}}